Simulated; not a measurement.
{"formula": "Ba2FeWO6", "space_group": "R-3m", "property": "magnetic ordering temperature, exchange couplings and magnons", "method": {"name": "r²SCAN+U (U = 2.5 eV on Fe and 3 eV on W) fit to collinear orders' energies, with a classical Monte Carlo", "program": "The DFT code and UppASD 6.0.2", "known_error": "On oxides and fluorides with a U it was mostly too low, and came within a quarter of the measured ordering temperature for 7 of 9 in our first test but only 1 of 11 in a second, where it gave 0.1 to 2 times the measured one, and it was far too high for a ferromagnetic iodide."}, "notes": ["The couplings are from the energies of collinear orders, with the relaxed crystal held. 12 runs were made, in cells of up to 40 atoms. The k-meshes have 16 to 32 points.", "The magnons are from linear spin-wave theory without anisotropy.", "The Curie–Weiss temperature is much rougher than an ordering temperature, and can have the wrong sign where couplings compete.", "A coupling's neighbours are the number of such pairs that an atom of its first site has, on average.", "With the same couplings, quantum spins S would have mean-field and Curie–Weiss temperatures (S + 1)/S times as large as these classical ones.", "With a U the couplings and magnons may still be too strong. Classical spins order too low, which can hide that in the temperature.", "The values leave out spin–orbit coupling.", "The remaining notes are on the crystal's structure and ground state.", "In our tests on oxides, the gap in r²SCAN with a U missed measured ones by 0.5 eV on average, and was about as often too wide as too narrow.", "r²SCAN+U can choose the wrong magnetic order, or give one to a crystal that really has none."], "structure": {"cell": {"a": 5.86, "c": 28.261}, "sites": [["Ba", "6c", 0, 0, 0.1287], ["Ba", "6c", 0, 0, 0.283], ["Fe", "6c", 0, 0, 0.4063], ["W", "3a", 0, 0, 0], ["W", "3b", 0, 0, 0.5], ["O", "18h", 0.1555, 0.8445, 0.0389], ["O", "18h", 0.1554, 0.8446, 0.4602]], "relaxed_in": "r²SCAN+U (U = 2.5 eV on Fe and 3 eV on W)", "starting_structure": "a calculated one from the Alexandria database"}, "values": {"neel_temperature_K": 17, "mean_field_temperature_K": 28, "curie_weiss_temperature_K": -26, "model_keeps_the_order": true, "magnon_bandwidth_meV": 3.8, "fastest_magnon_speed_km_per_s": 2.5, "slowest_magnon_speed_km_per_s": 1.9, "mean_spins_with_what_they_induce_μB": {"Fe": 4.0}, "chief_couplings": [{"pair": "Fe–Fe", "distance_Å": 5.3, "neighbours": 1, "spins": "opposed", "J_meV": -3.27}, {"pair": "Fe–Fe", "distance_Å": 5.33, "neighbours": 3, "spins": "33% opposed", "J_meV": 0.16}, {"pair": "Fe–Fe", "distance_Å": 7.92, "neighbours": 3, "spins": "opposed", "J_meV": -1.29}]}, "measured": ["Measured on Ba2FeWO6 (double perovskite, Fm-3m): Néel temperature 20 K (polycrystal, neutron powder diffraction)."], "ground_state": {"method": "r²SCAN+U", "program": "dft", "energy_above_hull_meV_per_atom": 41, "magnetic_order": "antiferromagnetic"}, "notes_on_the_results": {"notes": ["They are fitted to E = −Σ J e·e over pairs of unit vectors, so a positive J favours parallel spins. There are 5 couplings, out to 7.9 Å, which take in those of longer bonds. Of the couplings, 2 are too small to tell from none, and taken as none. The fit misses the energies by 0.03 meV per spin, where those energies span 7.3 meV per spin.", "All of one atom's couplings add up to: Fe +7.29 meV. In such a sum each counts as positive where it favours this order. In the model, parallel spins lie 7.0 meV per spin above this order, with the structure held.", "In the model this order is stable against every small turn, so no spiral, canting or other order lies lower.", "The remaining notes are on the crystal's structure and ground state.", "The crystal lies 41 meV per atom above another structure of this formula, one from the Materials Project in space group C2/c."]}, "run_times": {"this_property": ["r²SCAN+U single point, 6 runs (40 atoms, 16 k-points, spin-polarised): 16 to 29 s each on 16 vCPUs (AMD EPYC), summing to 2.1 min.", "r²SCAN+U single point, 6 runs (spin-polarised): from 15 s (20 atoms, 32 k-points) to 35 s (40 atoms, 16 k-points) on 4 vCPUs (AMD EPYC), summing to 2.7 min.", "UppASD, classical Heisenberg Monte Carlo temperature scan with the model's ground state and spin waves (4 spins and 14 couplings per cell, supercells of some thousands of spins): 21 s on 16 vCPUs (AMD EPYC).", "Together these used 50 vCPU-minutes."]}}